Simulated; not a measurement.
{"step": "Si2H6* → 2 SiH3*", "covered_by": "iPr-dad*, 1 in the cell, or 0.7 a nm²", "abbreviations": {"iPr-dad": "1,4-diisopropyl-1,4-diazabutadiene, C8H16N2"}, "face": "CoSi₂(111)", "about": "Part of a network of reactions for the thermal atomic layer deposition of CoSi2 on itself. The slab was cut from the crystal at rev-vdW-DF2's lattice (a = 5.349 Å), and is 10.7 Å thick, with its lowest 50% of atoms held and Si outermost. In rev-vdW-DF2 it had the lowest surface energy of 18 endings of 9 low-index faces that aren't polar, each in its smallest cell, at chemical potentials midway between those of the film's equilibria with its two neighbouring solids. In rev-vdW-DF2's tests of this slab with Cl, CO and an adatom, a finer k-mesh than the energies' moved an energy of adsorption by up to 0.02 eV (1.6%), a wider cell (where the site was the same) by 0.01 eV (1.2%), and more held layers by 0.09 eV (7.5%), where the percentages are of those energies' mean size.", "method": "Plane-wave PAW DFT in our DFT code. rev-vdW-DF2 made the structures and vibrations, from starts that learned potentials proposed, and r²SCAN+rVV10, optB88-vdW and RPBE are single points on those structures. optB88-vdW is close kin to rev-vdW-DF2, so their agreement shows little. RPBE has no dispersion, so it binds large fragments too weakly, to the slab and to each other. A star marks what is adsorbed. Energies are electronic, with no zero-point energy unless they say so. PET-MAD ran with D3 dispersion. The slab is Co48Si96, with its lowest 72 atoms held, in a cell of 1.49 nm² by 30 Å, with a dipole correction. Its k-mesh is 2×2 shifted for structures and 3×3 shifted for energies, which are extrapolated from a Gaussian smearing of 0.2 eV. Each energy had a search for lower electronic states. rev-vdW-DF2's also tested for a magnet, and the other methods have spin only where it found one. In a bond or a structure the slab's atoms are marked (s) and the layer's (l), and z is from the slab's highest atom under the layer alone. Atoms count as bonded within 1.22 times the sum of their covalent radii plus 0.1 Å, and hollows of different stacking aren't told apart. Wavenumbers are with the slab held still, so by the reduced mass the stretch of a bond to one of its atoms is too low, by up to about half where that atom is much the lighter. The layer is held still too, so the stretch of a heavy atom's bond to one of its light atoms can be several times too low. The layer's copies are spectators, and whatever the equation names is added to them. Every structure has that same count, which stay whole on the slab but are arranged anew, and its energy is taken against the layer alone, as its own search arranged it, which needn't be the lowest way. What is added can squeeze the spectators into the rest of a small cell, which can cost more than on a wide face at this coverage. Only a metal atom that is added, bare or in a complex, may bond to spectators, and not if one of its ligands is their like. Any other bond to one counts as another species, and so as another step. Whether such a layer would form, or last at a process's temperature, isn't tested here. Each reactant and product is at its lowest found, in a cell of its own with the whole layer. But Si2H6* was sought by landing the free molecule, so a lower form may lie behind a barrier. A path may pass through such a form, and the values still count from the given one.", "the_layer_alone_in_rev-vdW-DF2": {"copies_by_their_bonds": {"N to 1 Co and 1 Si (×2)": 1}}, "search": "The learned potential PET-MAD began 18 scans and 40 guesses with the bonds half made, tried tops in 112 further arrangements of the spectators, and refined the lowest. DFT tried 3 of its lowest paths, and a lower one may exist. Moves between sites, of the spectators too, are taken to be faster than the step.", "known_errors": ["Against 15 barriers of small molecules on Ru, Rh, Ir and NiAl, derived from measurements (three are those of functionals that match molecular beams, one of them RPBE), the mean absolute error was 0.41 eV (46% of the mean size) in rev-vdW-DF2, 0.50 (55%) in r²SCAN+rVV10, 0.35 (39%) in optB88-vdW and 0.16 (18%) in RPBE. On average rev-vdW-DF2 put the 7 from the gas 0.56 eV (77%) too low, the 5 splittings on the surface 0.29 eV (31%) too low and the 3 recombinations 0.28 eV (22%) too high. In rev-vdW-DF2, 29 differences between them of over 0.2 eV (0.87 on average) were 58% off, and 86% had the right sign. So rev-vdW-DF2 missed our pass mark (0.2 eV and 25%, with differences under 50% off and 85% right in sign). RPBE met it. Trends between faces are barely tested. No measured case had a halogen, a precursor or a large ligand, or was on Mo or a silicide.", "That check is of clean faces. Among spectators only two values were checked, water's binding among O on Ru and CO's barrier to burning among O on Rh (with 0.44 of a layer, against the measured 0.5), and the mean absolute error was 0.18 eV (20% of the mean size) in rev-vdW-DF2, 0.33 (37%) in r²SCAN+rVV10, 0.18 (21%) in optB88-vdW and 0.27 (30%) in RPBE. These are too few for a pass.", "A lower arrangement may exist. A fragment that is no step's reactant has seldom had such a start.", "Of 161 random states and tops on covered faces, a search twice as long from another seed found one lower by over 0.1 eV for 29 (18%), by 1.12 eV at most, and only a higher one for 25. It found one for 1 of the 2 that had none.", "In 14 random cases with no spin in the narrower cells, VASP's r²SCAN+rVV10 gave the saddles' heights over their two ends within 0.008 eV of this program's on average (1.0% of their mean size), and 0.04 eV at worst."], "outcome": "The top is a saddle that was converged on DFT's forces, with a negative curvature along its mode. DFT relaxations from its two sides gave the structures before and after it. Those could stop at 0.05 eV/Å, so either may be a shelf and no true minimum.", "top_above_the_reactants_eV": {"covered": {"rev-vdW-DF2": 0.79, "r²SCAN+rVV10": 0.77, "optB88-vdW": 0.91, "RPBE": 1.01, "range": "0.24 eV, 28% of their mean size (0.14 eV without RPBE)"}, "clean": {"rev-vdW-DF2": 0.75, "r²SCAN+rVV10": 0.72, "optB88-vdW": 0.87, "RPBE": 0.98}}, "top_above_the_free_molecule_eV": {"covered": {"rev-vdW-DF2": 0.32, "r²SCAN+rVV10": 0.33, "optB88-vdW": 0.33, "RPBE": 1.22, "range": "0.90 eV, 164% of their mean size (0.01 eV without RPBE)", "signs": "agree"}, "clean": {"rev-vdW-DF2": 0.4, "r²SCAN+rVV10": 0.39, "optB88-vdW": 0.44, "RPBE": 1.17}}, "top_above_the_products_eV": {"covered": {"rev-vdW-DF2": 2.39, "r²SCAN+rVV10": 2.73, "optB88-vdW": 2.29, "RPBE": 2.32, "range": "0.44 eV, 18% of their mean size (0.44 eV without RPBE)"}, "clean": {"rev-vdW-DF2": 2.27, "r²SCAN+rVV10": 2.54, "optB88-vdW": 2.19, "RPBE": 2.21}}, "reaction_energy_eV": {"covered": {"rev-vdW-DF2": -1.6, "r²SCAN+rVV10": -1.96, "optB88-vdW": -1.38, "RPBE": -1.31, "range": "0.65 eV, 42% of their mean size (0.58 eV without RPBE)", "signs": "agree"}, "clean": {"rev-vdW-DF2": -1.53, "r²SCAN+rVV10": -1.82, "optB88-vdW": -1.32, "RPBE": -1.23}}, "rise_of_the_top_from_the_clean_face_eV": {"rev-vdW-DF2": -0.08, "r²SCAN+rVV10": -0.06, "optB88-vdW": -0.11, "RPBE": 0.04, "range": "0.15 eV, of values near zero (0.05 eV without RPBE)", "signs": "differ, but only by RPBE's"}, "rates": {"about": "By transition-state theory, at kT/h over the highest in free energy of the top and the two sides, with no tunnelling, diffusion or count of equivalent paths. Where two fragments meet, a constant is per site, and is to be multiplied by both coverages. The adsorbate's atoms vibrate harmonically on a rigid slab, with imaginary modes and those under 50 cm⁻¹ raised to that, which understates the entropy of what is loosely bound. They leave out the layer's own vibrations and the entropy of its arrangements.", "°C": [200, 300, 400], "forward": {"rev-vdW-DF2_zero_point_change_to_the_top_eV": -0.03, "rev-vdW-DF2_prefactor_over_the_top_at_300_°C_per_s": "3.3e+11", "log10_rate_constant_per_s": {"rev-vdW-DF2": [3.4, 4.8, 5.8], "r²SCAN+rVV10": [3.6, 5.0, 6.0], "optB88-vdW": [2.1, 3.8, 4.9], "RPBE": [1.1, 2.9, 4.2], "range": [2.5, 2.1, 1.8], "range_without_RPBE": [1.5, 1.2, 1.1]}}, "backward": {"rev-vdW-DF2_zero_point_change_to_the_top_eV": -0.02, "rev-vdW-DF2_prefactor_over_the_top_at_300_°C_per_s": "1.3e+13", "log10_rate_constant_per_s": {"rev-vdW-DF2": [-12.2, -7.7, -4.6], "r²SCAN+rVV10": [-15.8, -10.7, -7.1], "optB88-vdW": [-11.1, -6.8, -3.8], "RPBE": [-11.4, -7.1, -4.0], "range": [4.7, 3.9, 3.3], "range_without_RPBE": [4.7, 3.9, 3.3]}}, "from_the_gas": {"about": "Of an ideal gas that is trapped at every collision, and then either leaves or takes this step, on 15 sites a nm². It assumes a free way to where the path begins, which may be a ready hole in the layer, so the real chance may be orders of magnitude lower.", "collisions_per_site_and_s_at_10_Pa": [10000.0, 9300.0, 8600.0], "log10_chance_per_collision_if_the_way_in_is_free": {"rev-vdW-DF2": [-7.3, -6.5, -6.0], "r²SCAN+rVV10": [-7.3, -6.6, -6.0], "optB88-vdW": [-7.4, -6.6, -6.1], "RPBE": [-16.8, -14.4, -12.7], "range": [9.5, 7.9, 6.7], "range_without_RPBE": [0.1, 0.1, 0.1]}}}, "in_rev-vdW-DF2": {"apart": {"Si2H6*": "it lies clear of the slab", "SiH3*": "Si to 1 Co and 3 Si"}, "along_the_path": {"before": {"eV_against_the_top_on_the_structures_mesh": -0.78, "parting_Si1–Si5_Å": 2.35, "bonded": "it lies clear of the slab"}, "top": {"eV_against_the_top_on_the_structures_mesh": 0.0, "parting_Si1–Si5_Å": 2.59, "bonded": "Si to 1 Si (×2)"}, "after": {"eV_against_the_top_on_the_structures_mesh": -1.63, "parting_Si1–Si5_Å": 3.46, "bonded": "Si to 1 Co and 2 Si; Si to 1 Si"}}, "at_the_top": {"bonds_to_the_slab_Å": {"Si1–Si(s)": [2.78], "Si5–Si(s)": [2.54]}, "own_bonds_Å": {"Si1–H2": 1.49, "Si1–H3": 1.51, "Si1–H4": 1.49, "Si1–Si5": 2.59, "Si5–H6": 1.5, "Si5–H7": 1.51, "Si5–H8": 1.5}, "bader_charge_e": -0.05, "bader_charges_e": {"Si1": 1.91, "H2": -0.65, "H3": -0.64, "H4": -0.65, "Si5": 1.9, "H6": -0.65, "H7": -0.63, "H8": -0.65}, "work_function_eV": {"the_layer_alone": 4.18, "with_it": 4.25}, "wavenumbers_cm-1": "170i 31 78 83 125 210 247 373 429 449 494 505 766 825 855 877 891 929 1946 2043 2076 2090 2116 2148", "to_the_nearest_spectators_Å": ["H8–H(l) 2.59"], "structure_Å": "Si1 0.00 0.00 2.57; H2 0.60 1.35 2.40; H3 0.27 -0.38 4.01; H4 -1.49 -0.02 2.43; Si5 1.35 -2.19 2.30; H6 0.30 -2.80 3.19; H7 2.03 -3.35 1.60; H8 2.41 -1.53 3.14; Si(s) 0.67 -1.10 0.11; H(l) 4.26 0.18 3.69"}}, "notes": ["Some of the clean face's values are from a cell of another width.", "In RPBE the reactant lies above the free molecule at this structure, so barriers and rates from that state mean little there."], "run_times": ["a search for a fragment's layers with the learned potential PET-MAD (274 atoms): 5,647 s on 16 vCPUs (AMD EPYC).", "anneals by molecular dynamics, and relaxations with a learned potential, and not DFT (170 atoms): 119 s on one shared H100.", "relaxations with a learned potential, and not DFT (170 atoms): 2 s on one shared H100.", "rev-vdW-DF2 relaxation of a slab in our DFT code, 5 runs (170 atoms): 358 to 687 s each on 16 vCPUs (AMD EPYC).", "rev-vdW-DF2 single point on a slab in our DFT code, with a search for lower electronic states, 4 runs (170 to 178 atoms): 105 to 1,217 s each on 16 vCPUs (AMD EPYC, Intel Xeon).", "a search for a fragment's poses with the learned potential PET-MAD (152 atoms): 424 s on 16 vCPUs (AMD EPYC).", "a search for a step's saddles with the learned potential PET-MAD, 2 runs (152 to 178 atoms): 3,496 to 4,763 s each on 16 vCPUs (AMD EPYC, Intel Xeon).", "a search for a fragment's poses among spectators with the learned potential PET-MAD (178 atoms): 1,014 s on 16 vCPUs (AMD EPYC).", "rev-vdW-DF2 search for a saddle and its ends in our DFT code, with the learned potential PET-MAD choosing the steps (178 atoms): 1,520 s on 16 vCPUs (AMD EPYC).", "r²SCAN+rVV10 single point on a slab in our DFT code, with a search for lower electronic states, 2 runs (170 to 178 atoms): 313 to 452 s each on 16 vCPUs (AMD EPYC, Intel Xeon).", "optB88-vdW single point on a slab in our DFT code, with a search for lower electronic states, 2 runs (170 to 178 atoms): 197 to 367 s each on 16 vCPUs (AMD EPYC, Intel Xeon).", "RPBE single point on a slab in our DFT code, with a search for lower electronic states, 2 runs (170 to 178 atoms): 94 to 132 s each on 16 vCPUs (AMD EPYC, Intel Xeon).", "rev-vdW-DF2 force constants of an adsorbate by finite differences in our DFT code, 2 runs (178 atoms): 558 to 753 s each on 16 vCPUs (AMD EPYC)."]}